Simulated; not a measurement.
{"material": "amorphous Zn₆₈In₁₄Ga₉Sn₉ oxide", "family": "amorphous oxide semiconductors", "design": {"base": "Zn", "second": "Sn", "second_percent": 9, "third": "Ga", "third_percent": 9, "fourth": "In", "fourth_percent": 14}, "nominal_atomic_percent": {"Ga": 4.08, "In": 6.35, "O": 54.65, "Sn": 4.08, "Zn": 30.84}, "method": "One cell of this glass, which learned potentials quenched from the melt and DFT then relaxed. One cell's values scatter about the glass's. Springs kept the hot anions from pairing. So fast a quench leaves more disorder than a real glass has, and the composition may really crystallise or unmix. VASP then calculated the cells in r²SCAN+rVV10 at one k-point, without spin. A cell counts as relaxed if no force is over 0.15 eV/Å. A learned potential proposes how the ions follow a strain or a field, and directions in which it slides are pinned. That can leave one cell's modulus a fifth too high. The moduli are Voigt's averages, an upper bound. Neighbours are counted within 1.32 times the cation's usual distance to its three nearest anions, and their means are over the cations. The mean bond length averages each kind of bond's median. The formation energy is from the elements' crystals and molecules, whose runs had their own cutoff and k-meshes, with no correction. The electrons' responses are plain r²SCAN's. ε∞ is from our DFT code, by perturbation theory on a 3×3×3 mesh, with the cells as VASP had relaxed them. The ions' part of κ is VASP's, with Born charges from a finite field at one k-point. The spectrum is VASP's, of independent electrons on a 3×3×3 mesh, with the empty bands raised by HSE06's shift. Tauc's line is fitted where α is 30,000 to 200,000 per cm, and no gap is given where it ends well below the cells' lowest transitions. The index is at 633 nm, from our DFT code's ε∞, with that spectrum's dispersion.", "check_against_measurements": {"summary": "Against measurements on dense films and bulk glasses of oxides and oxynitrides, this method's mean error, and its root-mean-square error in a change, were: density 1% low and 5% (45 cases); Young's modulus 18% low and 21% (29 cases); index 1% high and 3% (34 cases); dielectric constant κ 3% low and 37% (76 cases); Tauc gap 13% low and 23% (31 cases, and 1 with no value). Over amorphous materials of all sorts, they were 1% high and 2% for 50 bond lengths, and 1% high and 13% for 53 coordination numbers. No formation energy or thermal conductivity was compared. Those cases had ε∞ from VASP's finite field at one k-point, so the index and κ with our DFT code's ε∞ haven't been compared with measurements.", "properties": {"density": {"bar": "met", "least_change_taken_as_resolved": "12%"}, "Young's modulus": {"bar": "missed, with an error in a change of 21% (23% among films), against a bar of 11% and 64% for predicting no change", "least_change_taken_as_resolved": "26%"}, "refractive index": {"bar": "missed, with an error in a change of 4.1% among films, against a bar of 3.5% and 19% for predicting no change", "least_change_taken_as_resolved": "7%"}, "dielectric constant κ": {"bar": "missed, with an error in a change of 37% (45% among films), against a bar of 15% and 90% for predicting no change", "least_change_taken_as_resolved": "57%"}, "mean bond length": {"bar": "missed, with an error in a change of 2.7% among films, against a bar of 2% and 22% for predicting no change", "least_change_taken_as_resolved": "4%"}, "mean coordination number": {"bar": "missed, with an error in a change of 13% (15% among films), against a bar of 10% and 69% for predicting no change", "least_change_taken_as_resolved": "17%"}}}, "atoms_in_the_cell": {"Ga": 4, "In": 6, "O": 53, "Sn": 4, "Zn": 30}, "density_g_per_cm3": 5.829, "youngs_modulus_gpa": 89.987, "mean_coordination": 4.523, "mean_bond_length_angstrom": 2.015, "formation_energy_ev_per_atom": -1.647, "static_dielectric_constant": 11.908, "refractive_index": 2.123, "bulk_modulus_gpa": 111.936, "shear_modulus_gpa": 32.938, "electronic_dielectric_constant": 4.224, "hse06_gap_between_levels_at_gamma_ev": 2.376, "failures": [], "structure_from_the_learned_potential": {"cubic_cell_side_angstrom": 10.674, "positions_angstrom": {"Ga": [[6.803, 7.434, 8.28], [8.726, 3.535, 3.586], [3.663, 2.266, 2.797], [2.645, 8.161, 2.25]], "In": [[0.822, 5.35, 1.779], [9.596, 1.086, 5.625], [9.433, 0.948, 1.827], [7.269, 9.419, 5.654], [10.477, 4.165, 6.748], [6.797, 6.662, 0.219]], "O": [[9.661, 3.14, 5.099], [2.021, 4.128, 0.559], [8.453, 7.234, 9.605], [4.706, 6.257, 0.78], [8.954, 9.62, 1.714], [10.512, 1.342, 0.053], [2.175, 6.436, 2.966], [6.777, 7.673, 2.152], [3.153, 0.774, 4.093], [0.032, 1.134, 3.539], [0.321, 6.851, 0.408], [1.09, 8.966, 2.821], [0.815, 5.235, 8.322], [8.731, 5.386, 7.11], [5.958, 4.177, 6.507], [7.953, 7.424, 4.932], [4.081, 4.042, 9.139], [6.472, 10.123, 3.831], [3.138, 8.821, 0.63], [0.192, 8.046, 7.817], [10.106, 3.83, 2.367], [2.238, 0.041, 6.984], [7.992, 8.451, 7.331], [5.693, 6.87, 6.791], [7.84, 5.376, 1.476], [10.035, 1.973, 7.633], [5.071, 9.421, 6.065], [7.497, 0.937, 5.918], [6.338, 5.676, 8.994], [5.893, 8.315, 9.661], [10.073, 6.795, 2.986], [1.424, 2.756, 6.062], [7.91, 2.005, 3.036], [4.808, 5.945, 4.239], [0.341, 6.119, 5.746], [2.444, 3.592, 3.388], [8.09, 2.149, 0.528], [2.683, 1.07, 1.573], [3.345, 6.768, 8.526], [3.082, 5.326, 6.353], [2.265, 8.015, 5.744], [4.603, 0.226, 9.323], [8.327, 10.526, 9.307], [7.546, 4.846, 4.118], [4.059, 8.441, 3.407], [9.396, 4.08, 9.645], [4.54, 1.672, 7.0], [2.172, 2.195, 9.199], [7.284, 2.55, 8.583], [9.872, 9.755, 5.719], [4.75, 2.956, 1.406], [5.062, 2.504, 4.097], [5.912, 0.088, 1.009]], "Sn": [[8.134, 6.552, 3.133], [1.745, 6.703, 7.222], [4.667, 5.306, 7.684], [8.981, 1.782, 9.379]], "Zn": [[2.044, 4.149, 9.263], [9.454, 7.258, 6.449], [4.287, 7.648, 5.438], [1.618, 0.115, 3.068], [6.374, 2.22, 6.946], [3.993, 7.647, 10.092], [6.551, 1.341, 4.223], [1.253, 1.494, 7.719], [1.564, 2.116, 0.375], [0.947, 9.449, 6.462], [4.987, 6.888, 2.602], [6.449, 10.27, 9.791], [0.858, 2.82, 4.113], [10.055, 6.042, 9.586], [4.118, 2.077, 8.888], [2.98, 5.173, 4.377], [6.344, 2.001, 1.222], [4.127, 10.381, 7.455], [4.036, 4.472, 0.495], [5.59, 4.232, 4.52], [10.296, 8.276, 1.524], [4.526, 10.116, 4.266], [9.28, 8.914, 8.834], [7.194, 5.756, 5.954], [0.861, 7.397, 4.269], [3.949, 10.595, 0.523], [8.874, 3.947, 0.785], [7.046, 9.611, 2.061], [7.762, 4.414, 8.534], [3.108, 1.804, 5.762]]}}, "structure_relaxed_by_dft": {"cubic_cell_side_angstrom": 10.66, "positions_angstrom": {"Ga": [[6.803, 7.428, 8.273], [8.701, 3.535, 3.577], [3.648, 2.263, 2.783], [2.637, 8.145, 2.242]], "In": [[0.835, 5.33, 1.783], [9.579, 1.074, 5.606], [9.419, 0.943, 1.83], [7.254, 9.399, 5.646], [10.455, 4.161, 6.735], [6.784, 6.638, 0.224]], "O": [[9.625, 3.136, 5.099], [2.01, 4.118, 0.553], [8.446, 7.221, 9.608], [4.702, 6.256, 0.784], [8.95, 9.601, 1.726], [10.501, 1.317, 0.056], [2.183, 6.422, 2.962], [6.775, 7.66, 2.145], [3.141, 0.779, 4.089], [0.019, 1.126, 3.551], [0.33, 6.825, 0.405], [1.076, 8.944, 2.828], [0.808, 5.234, 8.305], [8.725, 5.388, 7.11], [5.956, 4.169, 6.5], [7.943, 7.419, 4.926], [4.069, 4.046, 9.129], [6.468, 10.108, 3.829], [3.117, 8.813, 0.62], [0.202, 8.048, 7.817], [10.112, 3.801, 2.372], [2.236, 0.056, 6.951], [7.991, 8.458, 7.328], [5.692, 6.862, 6.786], [7.846, 5.358, 1.473], [10.012, 1.941, 7.609], [5.071, 9.411, 6.058], [7.49, 0.926, 5.916], [6.331, 5.66, 8.991], [5.89, 8.304, 9.664], [10.07, 6.754, 2.982], [1.415, 2.785, 6.046], [7.891, 1.992, 3.032], [4.804, 5.943, 4.239], [0.336, 6.114, 5.734], [2.429, 3.598, 3.371], [8.086, 2.153, 0.53], [2.667, 1.06, 1.573], [3.343, 6.768, 8.507], [3.076, 5.316, 6.35], [2.263, 8.01, 5.736], [4.604, 0.228, 9.309], [8.322, 10.506, 9.312], [7.522, 4.847, 4.112], [4.05, 8.439, 3.406], [9.409, 4.039, 9.607], [4.529, 1.681, 6.987], [2.172, 2.195, 9.182], [7.266, 2.534, 8.582], [9.857, 9.719, 5.668], [4.738, 2.947, 1.387], [5.051, 2.503, 4.083], [5.897, 0.094, 1.018]], "Sn": [[8.129, 6.547, 3.129], [1.743, 6.699, 7.212], [4.665, 5.299, 7.673], [8.972, 1.774, 9.368]], "Zn": [[2.033, 4.147, 9.244], [9.443, 7.273, 6.432], [4.285, 7.644, 5.434], [1.609, 0.107, 3.075], [6.367, 2.208, 6.94], [3.989, 7.653, 10.068], [6.535, 1.34, 4.23], [1.249, 1.497, 7.707], [1.56, 2.11, 0.368], [0.945, 9.444, 6.441], [4.98, 6.893, 2.604], [6.445, 10.258, 9.79], [0.835, 2.831, 4.093], [10.042, 6.037, 9.558], [4.124, 2.085, 8.883], [2.974, 5.162, 4.38], [6.347, 2.004, 1.243], [4.124, 10.374, 7.444], [4.022, 4.474, 0.496], [5.575, 4.227, 4.517], [10.28, 8.253, 1.513], [4.519, 10.113, 4.257], [9.279, 8.902, 8.834], [7.191, 5.747, 5.945], [0.851, 7.401, 4.263], [3.94, 10.582, 0.519], [8.897, 3.943, 0.771], [7.033, 9.598, 2.056], [7.747, 4.398, 8.524], [3.094, 1.812, 5.754]]}}, "run_times": ["r²SCAN response to a field in our DFT code, 4 runs (97 atoms): 25 to 33 s each on one H100."]}